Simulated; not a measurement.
{"formula": "In6IrO12", "space_group": "R-3", "property": "Mössbauer parameters", "of": {"nucleus": "193Ir"}, "method": {"name": "r²SCAN", "program": "dft", "known_error": "These runs use the DFT code's usual PAW data, as the ground state did."}, "notes": ["The hyperfine field rests on the calculated magnetic order, leaves out its orbital and dipolar parts, which can be as large, and isn't given as a value. It has hardly been tested at this nucleus, and may be several times off.", "Spin–orbit coupling is left out, which can move the gradients at and beside In and Ir. In our tests it moved some heavy elements' by next to nothing, and Bi's in Bi₂Se₃ by over half.", "The gradients are those of the magnetic state, whose order, uneven filling of the orbitals or slight distortion can give a site a gradient or an asymmetry that the structure's symmetry forbids.", "The gradient at Ir depends on how its open d shell is filled, which spin–orbit coupling, left out here, can change. In our tests on four salts of Fe with nearly degenerate d orbitals, the splittings were mostly 1.6 to 3 times too large.", "The remaining notes are on the crystal's structure and ground state.", "With spin–orbit coupling a gap in r²SCAN is usually too narrow, so it needn't be nearer the real one than the gap without.", "The magnetic orders were compared without spin–orbit coupling, which is strong on Ir, and can change which is lowest.", "r²SCAN can choose the wrong magnetic order, or give one to a crystal that really has none."], "caution": "The crystal's structure or ground state is in some doubt; see the notes after the results.", "values": {"sites": {"Ir": {"isomer_shift_mm_per_s": 0.78, "quadrupole_splitting_mm_per_s": 0.84, "Vzz_1e21_V_per_m2": 5.45, "asymmetry": 0.03, "Vzz_axis": "along c", "contact_hyperfine_field_T": null}}}, "structure": {"cell": {"a": 9.476, "c": 8.977}, "sites": [["In", "18f", 0.0367, 0.2514, 0.6458], ["Ir", "3a", 0, 0, 0], ["O", "18f", 0.0224, 0.2201, 0.3956], ["O", "18f", 0.0252, 0.1834, 0.8849]], "relaxed_in": "r²SCAN", "starting_structure": "a calculated one from the Alexandria database"}, "ground_state": {"method": "r²SCAN", "program": "dft", "energy_above_hull_meV_per_atom": 22, "magnetic_order": "antiferromagnetic"}, "notes_on_the_results": {"notes": ["The parameters are for atoms at rest. Velocities are for the γ ray of 73 keV. The splitting has the sign of eQVzz, for the ground level's tabulated quadrupole moment Q of +751 mb (Stone, IAEA, INDC(NDS)-0833, 2021).", "At Ir the calculation gives a contact hyperfine field of size 84.0 T.", "By Löwdin's projections in the DFT code, Ir's d orbitals hold 6.51 electrons, and dxy + dx²−y² − (dxz + dyz)/2 − dz² is −0.07, with z along the axis of Vzz. These counts move charge from anions to cations, so they compare only between sites with like neighbours, and to about 0.03 electron. A positive imbalance makes Vzz more positive, but uneven p orbitals, which aren't counted, often outweigh it.", "The isomer shift is against Ir metal, from the density at the nucleus by a straight line that is fitted to the measured shifts of 7 sites. So few sites make the known error itself unsure, and five of them are complex ions, which we calculated in salts of our own choice.", "The remaining notes are on the crystal's structure and ground state.", "The ground state's band edges weren't searched for again with spin–orbit coupling, so its gap with that may be too wide.", "Without a U, the gap in r²SCAN of a compound with moments on an open d shell can be several times too narrow."]}, "run_times": {"this_property": ["r²SCAN single point with electric field gradients (38 atoms, 80 k-points, spin-polarised): 48 s on 16 vCPUs (Intel Xeon).", "r²SCAN single point (38 atoms, 80 k-points, spin-polarised): 54 s on 16 vCPUs (AMD EPYC).", "Together these used 27 vCPU-minutes."]}}